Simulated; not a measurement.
{"step": "Ti(CH3CH(CH3)O)(NH3)* → Ti(CH3CH(CH3)OH)(NH2)*", "face": "TiN(100)", "about": "Part of a network of reactions for the thermal atomic layer deposition of TiN on itself. The slab was cut from the crystal at rev-vdW-DF2's lattice (a = 4.230 Å), and is 6.4 Å thick, with its lowest 50% of atoms held and N and Ti outermost. In rev-vdW-DF2 it had the lowest surface energy of 6 endings with the film's own formula, of 6 low-index faces that aren't polar, each in its smallest cell. In rev-vdW-DF2's tests of this slab with Cl, CO and an adatom, a finer k-mesh than the energies' moved an energy of adsorption by up to 0.03 eV (1.4%), a wider cell (where the site was the same) by 0.010 eV (0.5%), and more held layers by 0.12 eV (6.2%), where the percentages are of those energies' mean size. Its low work function can bring the program's warning of density in the vacuum, but 7.5 Å more vacuum moved the energies of NH₃, NH₂ and Br by under 0.001 eV (0.1% of their binding). Vibrations are taken on a rigid slab, so by the reduced mass the stretch of a bond to one of its N, other than H's, can be a quarter or more too low.", "method": "Plane-wave PAW DFT in our DFT code. rev-vdW-DF2 made the structures and vibrations, from starts that learned potentials proposed, and r²SCAN+rVV10, optB88-vdW and RPBE are single points on those structures. optB88-vdW is close kin to rev-vdW-DF2, so their agreement shows little, and RPBE has no dispersion, so it binds large fragments too weakly. A star marks what is adsorbed. Each fragment is alone in its cell on a clean face, where a film that grows is crowded and rough. Energies are electronic, with no zero-point energy unless they say so. The slab is Ti48N48, with its lowest 48 atoms held, in a cell of 1.07 nm² by 27.5 Å, with a dipole correction. Its k-mesh is 2×2 shifted for structures and 3×3 for energies, which are extrapolated from a Gaussian smearing of 0.2 eV. Each energy had a search for lower electronic states. rev-vdW-DF2's also tested for a magnet, and the other methods have spin only where it found one. Wavenumbers are with the slab held still, so by the reduced mass the stretch of a bond to one of its atoms is too low, by up to about half where that atom is much the lighter. Reactants and products are each at their lowest found, and apart, from runs that aren't among those timed here. Atoms count as bonded within 1.22 times the sum of their covalent radii plus 0.1 Å, and hollows of different stacking aren't told apart.", "search": "The learned potential PET-MAD began 18 scans and 40 guesses with the bonds half made, and refined the lowest, which it also tried at 24 other places. Another learned potential climbed from 32 copies of the lowest tops. DFT tried 4 of the lowest paths, and a lower one may exist. Moves between sites and conformers are taken to be faster than the step. One calculator jumped between all these structures, which is the likely cause of any warning on its trajectory's energy.", "known_errors": ["Against 15 barriers of small molecules on Ru, Rh, Ir and NiAl, derived from measurements (three are those of functionals that match molecular beams, one of them RPBE), the mean absolute error was 0.41 eV (46% of the mean size) in rev-vdW-DF2, 0.50 (55%) in r²SCAN+rVV10, 0.35 (39%) in optB88-vdW and 0.16 (18%) in RPBE. On average rev-vdW-DF2 put the 7 from the gas 0.56 eV (77%) too low, the 5 splittings on the surface 0.29 eV (31%) too low and the 3 recombinations 0.28 eV (22%) too high. In rev-vdW-DF2, 29 differences between them of over 0.2 eV (0.87 on average) were 58% off, and 86% had the right sign. So rev-vdW-DF2 missed our pass mark (0.2 eV and 25%, with differences under 50% off and 85% right in sign). RPBE met it. Trends between faces are barely tested. No measured case had a halogen, a precursor or a large ligand, or was on Mo or a silicide.", "In all 26 whole reactions that were checked against tabulated enthalpies (of metal halides, carbonyls and RuO₄), all four methods put the way from the gaseous precursor to the film too far uphill, by a mean 1.6 to 1.9 eV a molecule (47% to 57% of the mean size). Their spread doesn't show this error, and how it's shared among the steps is unknown.", "A random 162 steps were searched again on PET-MAD alone, about three times as hard and from another seed. In rev-vdW-DF2 its top was over 0.1 eV lower (about 14% of a typical barrier) in 24, and that much higher in 11. Only 10 of the lower ones were converged saddles that lead to the products, and those were at most 0.5 eV lower.", "As a test of the program alone, VASP made r²SCAN+rVV10 single points on the same structures for 1099 steps of smaller fragments without spin. Its barriers differed from our DFT code's by a mean 0.004 eV (0.6% of their mean size), and by at most 0.03."], "outcome": "The top is a saddle that was converged on DFT's forces, with a negative curvature along its mode. DFT relaxations from its two sides gave the structures before and after it. Those could stop at 0.05 eV/Å, so either may be a shelf and no true minimum.", "top_above_the_reactants_eV": {"rev-vdW-DF2": 1.28, "r²SCAN+rVV10": 1.13, "optB88-vdW": 1.3, "RPBE": 1.06, "range": "0.24 eV, 20% of their mean size (0.17 eV without RPBE)"}, "reaction_energy_eV": {"rev-vdW-DF2": 0.91, "r²SCAN+rVV10": 0.79, "optB88-vdW": 0.92, "RPBE": 0.72, "range": "0.20 eV, 24% of their mean size (0.13 eV without RPBE)", "signs": "agree"}, "rates": {"about": "By transition-state theory, at kT/h over the highest in free energy of the top and the two sides, with no tunnelling, diffusion or count of equivalent paths. Where two fragments meet, a constant is per site, and is to be multiplied by both coverages. The adsorbate's atoms vibrate harmonically on a rigid slab, with imaginary modes and those under 50 cm⁻¹ raised to that, which understates the entropy of what is loosely bound.", "°C": [200, 300, 400], "forward": {"rev-vdW-DF2_zero_point_change_to_the_top_eV": -0.1, "rev-vdW-DF2_prefactor_over_the_top_at_300_°C_per_s": "1.2e+12", "log10_rate_constant_per_s": {"rev-vdW-DF2": [-0.4, 1.7, 3.3], "r²SCAN+rVV10": [1.2, 3.1, 4.4], "optB88-vdW": [-0.6, 1.6, 3.2], "RPBE": [1.8, 3.6, 4.9], "range": [2.4, 2.0, 1.7], "range_without_RPBE": [1.8, 1.5, 1.2]}}, "backward": {"rev-vdW-DF2_zero_point_change_to_the_top_eV": -0.1, "rev-vdW-DF2_prefactor_over_the_top_at_300_°C_per_s": "4.1e+12", "log10_rate_constant_per_s": {"rev-vdW-DF2": [9.8, 10.3, 10.6], "r²SCAN+rVV10": [10.0, 10.5, 10.8], "optB88-vdW": [9.6, 10.1, 10.5], "RPBE": [9.9, 10.4, 10.7], "range": [0.4, 0.4, 0.3], "range_without_RPBE": [0.4, 0.4, 0.3]}}}, "in_rev-vdW-DF2": {"apart": {"Ti(CH3CH(CH3)O)(NH3)*": "Ti to 1 N and 4 Ti; O to 1 Ti", "Ti(CH3CH(CH3)OH)(NH2)*": "Ti to 1 N and 4 Ti; N to 1 Ti"}, "along_the_path": {"before": {"eV_against_the_top_on_the_structures_mesh": -0.9, "parting_N13–H14_Å": 1.03, "forming_O12–H14_Å": 3.48, "bonded": "Ti to 1 N and 4 Ti"}, "top": {"eV_against_the_top_on_the_structures_mesh": 0.0, "parting_N13–H14_Å": 1.39, "forming_O12–H14_Å": 1.19, "bonded": "Ti to 1 N and 4 Ti; N to 1 Ti"}, "after": {"eV_against_the_top_on_the_structures_mesh": -0.37, "parting_N13–H14_Å": 2.85, "forming_O12–H14_Å": 0.98, "bonded": "Ti to 1 N and 4 Ti; N to 1 Ti"}}, "at_the_top": {"bonds_to_the_slab_Å": {"Ti1–N(s)": [1.92], "Ti1–Ti(s)": [2.75, 2.92, 2.97, 3.19], "N13–Ti(s)": [2.39]}, "own_bonds_Å": {"C2–C6": 1.52, "C6–C8": 1.52, "Ti1–O12": 2.04, "C6–O12": 1.44, "Ti1–N13": 2.18, "Ti1–H14": 2.05, "O12–H14": 1.19}, "bader_charge_e": 0.35, "bader_charges_e": {"Ti1": 1.07, "C2": 0.02, "C6": 0.51, "C8": 0.02, "O12": -1.17, "N13": -1.27}, "work_function_eV": {"clean": 3.17, "with_it": 2.93}, "d_band_centre_of_the_bonded_atoms_when_clean_eV": 0.79, "moment_of_the_cell_μB": 1.06, "largest_move_of_a_slab_atom_Å": 0.12, "wavenumbers_cm-1": "1057i 44 62 66 73 92 146 158 165 227 231 270 343 360 405 429 465 473 569 623 688 830 902 917 952 1111 1121 1153 1302 1317 1333 1345 1359 1424 1428 1437 1451 1469 1753 2897 2923 2929 2991 2998 3011 3018 3322 3410", "structure_Å": "Ti1 0.00 0.00 1.88; C2 -3.21 0.94 3.86; H3 -3.37 0.80 2.78; H4 -4.17 0.77 4.38; H5 -2.92 1.99 4.04; C6 -2.15 -0.03 4.36; H7 -1.98 0.14 5.44; C8 -2.54 -1.48 4.14; H9 -3.47 -1.72 4.69; H10 -2.72 -1.66 3.06; H11 -1.75 -2.16 4.47; O12 -0.90 0.21 3.69; N13 -0.10 2.13 2.34; H14 -0.61 1.31 3.34; H15 0.74 2.65 2.62; H16 -0.87 2.81 2.29; Ti(s) 0.76 -2.08 -0.10; Ti(s) -0.11 2.20 -0.05; Ti(s) 2.45 0.48 -0.10; Ti(s) -1.87 -0.37 -0.10; N(s) 0.29 0.05 -0.02"}}, "run_times": ["a search for a fragment's poses with the learned potential PET-MAD (112 atoms): 656 s on 16 vCPUs (AMD EPYC).", "a search for a step's saddles with the learned potential PET-MAD (112 atoms): 2,269 s on 16 vCPUs (Intel Xeon).", "rev-vdW-DF2 search for a saddle and its ends in our DFT code, with the learned potential PET-MAD choosing the steps, 2 runs (112 atoms): 1,773 to 3,636 s each on 16 vCPUs (AMD EPYC, Intel Xeon).", "rev-vdW-DF2 relaxation of a slab in our DFT code (96 atoms): 72 s on 16 vCPUs (Intel Xeon).", "rev-vdW-DF2 single point on a slab in our DFT code, with a search for lower electronic states, 2 runs (96 atoms): 30 to 1,072 s each on 16 vCPUs (AMD EPYC, Intel Xeon).", "r²SCAN+rVV10 single point on a slab in our DFT code, with a search for lower electronic states (96 atoms): 222 s on 16 vCPUs (AMD EPYC).", "optB88-vdW single point on a slab in our DFT code, with a search for lower electronic states (96 atoms): 52 s on 16 vCPUs (AMD EPYC).", "RPBE single point on a slab in our DFT code, with a search for lower electronic states (96 atoms): 204 s on 16 vCPUs (Intel Xeon).", "searches for saddles and their ends with a learned potential, and not DFT (112 atoms): 27 s on one shared H100.", "rev-vdW-DF2 single point on a slab in our DFT code, with a search for lower electronic states (112 atoms): 223 s on 32 vCPUs (AMD EPYC).", "r²SCAN+rVV10 single point on a slab in our DFT code, with a search for lower electronic states (112 atoms): 500 s on 32 vCPUs (AMD EPYC).", "optB88-vdW single point on a slab in our DFT code, with a search for lower electronic states (112 atoms): 229 s on 32 vCPUs (AMD EPYC).", "RPBE single point on a slab in our DFT code, with a search for lower electronic states (112 atoms): 148 s on 32 vCPUs (AMD EPYC).", "rev-vdW-DF2 force constants of an adsorbate by finite differences in our DFT code, 3 runs (112 atoms): 937 to 1,955 s each on 16 vCPUs (AMD EPYC, Intel Xeon)."]}